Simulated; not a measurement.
{"formula": "Gd4C2Cl3", "space_group": "Pnma", "property": "orbital make-up of the electronic states", "method": {"name": "r²SCAN, with Löwdin's projections of the states", "program": "our DFT code", "known_error": "In our tests on 61 crystals, our DFT code and VASP agreed within 0.05 eV on a centre and 1 point on a share nine times in ten, but another choice of orbitals often changes a share by 10 to 60% of itself, and typically moves a centre by 0.1 eV, or by 0.3 for an early metal's d and 0.7 for a metal's p."}, "notes": ["Our DFT code projects the states on free atoms' orbitals, made orthogonal by Löwdin's method, and our own script averages over energy, so counts and shares are approximate.", "A shell's centre is the mean energy of the middle 80% of its filled states, over all its element's atoms, and its marks are the means around their 10% and 90% points. Its count includes its share of the bonds, so a formally empty shell has one too.", "r²SCAN puts Gd's filled 4f states about 3 eV too high, and its empty ones too low.", "Energies are from the Fermi level, and states are counted down to −12 eV, or −17 for Gd 5d, C 2p and Cl 3p. A shell may have gaps between its marks, so its centre is a mean and needn't be a level. Weight in a distant band can pull a mark far out, and the centre too.", "Densities of states are of both spins, and are converged to about 5%, except beside narrow peaks and in dips. Those at the Fermi level are averaged over about 0.1 eV, so beside a steep edge they take in its tail.", "The rest of the states lies in shells that aren't named, such as most elements' outer s, or in no orbital, as between the atoms. Most metals' empty p shells aren't projected on, so their neighbours' counts and shares take in part of that weight.", "The d shell of Gd is wide enough to take in part of the neighbours' states, so its weight in the filled states and at the Fermi level can be too high.", "These states are calculated without spin–orbit coupling, which would split Gd 4f.", "The remaining notes are on the crystal's structure and ground state.", "Without a U, r²SCAN can turn an insulating oxide or halide with moments into a metal.", "r²SCAN can choose the wrong magnetic order in a metal."], "caution": "The crystal's structure or ground state is in some doubt; see the notes after the results.", "structure": {"cell": {"a": 10.66, "b": 3.691, "c": 19.867}, "sites": [["Gd", "4c", 0.1014, 0.25, 0.1672], ["Gd", "4c", 0.1246, 0.25, 0.3357], ["Gd", "4c", 0.1369, 0.25, 0.7562], ["Gd", "4c", 0.1393, 0.25, 0.9275], ["C", "4c", 0.3644, 0.25, 0.3488], ["C", "4c", 0.3874, 0.25, 0.7494], ["Cl", "4c", 0.3616, 0.25, 0.1452], ["Cl", "4c", 0.3782, 0.25, 0.5471], ["Cl", "4c", 0.3881, 0.25, 0.9452]], "relaxed_in": "r²SCAN", "starting_structure": "a calculated one from the Materials Project"}, "values": {"filled_shells": {"Gd 5d": {"electrons_per_atom": 1.8, "centre_eV": -3.33, "lower_mark_eV": -8.6, "upper_mark_eV": -0.9}, "Gd 4f": {"electrons_per_atom": 7.0, "centre_eV": -5.31, "lower_mark_eV": -5.8, "upper_mark_eV": -5.1}, "C 2p": {"electrons_per_atom": 3.3, "centre_eV": -2.07, "lower_mark_eV": -2.9, "upper_mark_eV": -1.5}, "Cl 3p": {"electrons_per_atom": 5.4, "centre_eV": -6.04, "lower_mark_eV": -7.1, "upper_mark_eV": -5.0}}, "states_at_the_fermi_level_per_eV_per_atom": 0.21, "mean_states_per_eV_per_atom_in_ranges_from_the_fermi_level": {"−1.5 to 0 eV": 0.12, "−0.3 to 0 eV": 0.14, "0 to 0.3 eV": 0.22, "0 to 1.5 eV": 0.76}, "shares_at_the_fermi_level_percent": {"Gd 5d": 87, "C 2p": 5, "Cl 3p": 3, "Gd 4f": 2, "the rest": 3}, "states_at_the_fermi_level_per_eV_per_atom_of_its_element": {"Gd 5d": 0.42, "Gd 4f": 0.009, "C 2p": 0.05, "Cl 3p": 0.022}}, "ground_state": {"method": "r²SCAN", "program": "our DFT code", "energy_above_hull_meV_per_atom": 0, "magnetic_order": "antiferromagnetic", "kind_of_order_is_decided_in_this_method": false}, "notes_on_the_results": {"notes": ["Within 1.5 eV of the Fermi level the density of states, per eV and atom and averaged over about 0.1 eV, is highest (2.89) at +1.35 eV. Within 1.5 eV of the Fermi level it is lowest (0.046) at −1.10 eV.", "The remaining notes are on the crystal's structure and ground state.", "The magnetic order is undecided, since the lowest states are too close to rank with confidence."]}, "run_times": {"this_property": ["Our DFT code, r²SCAN single point with density of states (36 atoms, 120 k-points, 504-point k-mesh for the density of states, spin-polarised): 31 min on 16 vCPUs (AMD EPYC)."]}}